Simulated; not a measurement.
{"formula": "SrSc2Ir9", "space_group": "R-3m", "property": "orbital make-up of the electronic states", "method": {"name": "r²SCAN, with Löwdin's projections of the states", "program": "our DFT code", "known_error": "In our tests on 61 crystals, our DFT code and VASP agreed within 0.05 eV on a centre and 1 point on a share nine times in ten, but another choice of orbitals often changes a share by 10 to 60% of itself, and typically moves a centre by 0.1 eV, or by 0.3 for an early metal's d and 0.7 for a metal's p."}, "notes": ["Our DFT code projects the states on free atoms' orbitals, made orthogonal by Löwdin's method, and our own script averages over energy, so counts and shares are approximate.", "A shell's centre is the mean energy of the middle 80% of its filled states, over all its element's atoms, and its marks are the means around their 10% and 90% points. Its count includes its share of the bonds, so a formally empty shell has one too.", "Energies are from the Fermi level, and states are counted down to −12 eV, or −17 for Sc 3d. A shell may have gaps between its marks, so its centre is a mean and needn't be a level. Weight in a distant band can pull a mark far out, and the centre too.", "Densities of states are of both spins, and are converged to about 5%, except beside narrow peaks and in dips. Those at the Fermi level are averaged over about 0.1 eV, so beside a steep edge they take in its tail.", "The rest of the states lies in shells that aren't named, such as most elements' outer s, or in no orbital, as between the atoms. Most metals' empty p shells aren't projected on, so their neighbours' counts and shares take in part of that weight.", "The empty d shell of Sr is projected on for the shares, and not for the counts.", "The d shells of Sr and Sc are wide enough to take in part of the neighbours' states, so their weight in the filled states and at the Fermi level can be too high.", "These states are calculated without spin–orbit coupling, which would split Ir 5d."], "values": {"filled_shells": {"Sc 3d": {"electrons_per_atom": 1.8, "centre_eV": -2.45, "lower_mark_eV": -5.2, "upper_mark_eV": -0.6}, "Ir 5d": {"electrons_per_atom": 8.0, "centre_eV": -3.22, "lower_mark_eV": -5.8, "upper_mark_eV": -0.6}}, "states_at_the_fermi_level_per_eV_per_atom": 1.05, "mean_states_per_eV_per_atom_in_ranges_from_the_fermi_level": {"−1.5 to 0 eV": 1.11, "−0.3 to 0 eV": 1.06, "0 to 0.3 eV": 0.98, "0 to 1.5 eV": 0.7}, "shares_at_the_fermi_level_percent": {"Ir 5d": 84, "Sc 3d": 6, "Sr 4d": 3, "the rest": 7}, "states_at_the_fermi_level_per_eV_per_atom_of_its_element": {"Sr 4d": 0.35, "Sc 3d": 0.36, "Ir 5d": 1.18}}, "structure": {"cell": {"a": 5.264, "c": 25.651}, "sites": [["Sr", "3a", 0, 0, 0], ["Sc", "6c", 0, 0, 0.139], ["Ir", "3b", 0, 0, 0.5], ["Ir", "6c", 0, 0, 0.3344], ["Ir", "18h", 0.1646, 0.8354, 0.2486]], "relaxed_in": "r²SCAN", "starting_structure": "a calculated one from the Alexandria database"}, "ground_state": {"method": "r²SCAN", "program": "our DFT code", "energy_above_hull_meV_per_atom": 97, "magnetic_order": "none"}, "notes_on_the_results": {"notes": ["Within 1.5 eV of the Fermi level the density of states, per eV and atom and averaged over about 0.1 eV, is highest (1.26) at −0.55 eV. Within 1.5 eV of the Fermi level it is lowest (0.40) at +0.55 eV."]}, "run_times": {"this_property": ["Our DFT code, r²SCAN single point with density of states, 2 runs (12 atoms, 8×8×8 k-mesh, 15×15×15 k-mesh for the density of states): 68 to 72 s each on 16 vCPUs (Intel Xeon).", "Of these, the runs added for the analysis of the shells (methods run: r²SCAN) used 19 vCPU-minutes.", "Of these, the runs added for the analysis of the Fermi level (methods run: r²SCAN) used 18 vCPU-minutes.", "A calculation may also rest on runs that weren't added for it."]}}